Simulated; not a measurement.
{"step": "CH2C(N)NC* → CH2CN* + CN*", "face": "RuAl(110)", "about": "Part of a network of reactions for the thermal atomic layer deposition of RuAl on itself. The slab was cut from the crystal at rev-vdW-DF2's lattice (a = 2.993 Å), and is 6.3 Å thick, with its lowest 50% of atoms held and Al and Ru outermost. In rev-vdW-DF2 its surface energy is 42% above that of the lowest face that was tried, (100), at chemical potentials midway between those of the film's equilibria with its two neighbouring solids. In rev-vdW-DF2's tests of this slab with Cl, CO and an adatom, a finer k-mesh than the energies' moved an energy of adsorption by up to 0.007 eV (0.4%), a wider cell (where the site was the same) by 0.01 eV (0.6%), and more held layers by 0.05 eV (2.7%), where the percentages are of those energies' mean size. The clean slab has no moment in rev-vdW-DF2, but r²SCAN+rVV10 has a magnetic state that is 1 meV an atom lower, which isn't used.", "method": "Plane-wave PAW DFT in our DFT code. rev-vdW-DF2 made the structures and vibrations, from starts that learned potentials proposed, and r²SCAN+rVV10, optB88-vdW and RPBE are single points on those structures. optB88-vdW is close kin to rev-vdW-DF2, so their agreement shows little, and RPBE has no dispersion, so it binds large fragments too weakly. A star marks what is adsorbed. Each fragment is alone in its cell on a clean face, where a film that grows is crowded and rough. Energies are electronic, with no zero-point energy unless they say so. The slab is Al32Ru32, with its lowest 32 atoms held, in a cell of 1.01 nm² by 22.5 Å, with a dipole correction. Its k-mesh is 2×2 shifted for structures and 3×3 for energies, which are extrapolated from a Gaussian smearing of 0.2 eV. Each energy had a search for lower electronic states. rev-vdW-DF2's also tested for a magnet, and the other methods have spin only where it found one. Wavenumbers are with the slab held still, so by the reduced mass the stretch of a bond to one of its atoms is too low, by up to about half where that atom is much the lighter. Reactants and products are each at their lowest found, and apart, from runs that aren't among those timed here. Atoms count as bonded within 1.22 times the sum of their covalent radii plus 0.1 Å, and hollows of different stacking aren't told apart.", "search": "The learned potential PET-MAD began 18 scans and 40 guesses with the bonds half made, and refined the lowest, which it also tried at 24 other places. Another learned potential climbed from 32 copies of the lowest tops. DFT tried 3 of the lowest paths, and a lower one may exist. Moves between sites and conformers are taken to be faster than the step. One calculator jumped between all these structures, which is the likely cause of any warning on its trajectory's energy.", "known_errors": ["Against 15 barriers of small molecules on Ru, Rh, Ir and NiAl, derived from measurements (three are those of functionals that match molecular beams, one of them RPBE), the mean absolute error was 0.41 eV (46% of the mean size) in rev-vdW-DF2, 0.50 (55%) in r²SCAN+rVV10, 0.35 (39%) in optB88-vdW and 0.16 (18%) in RPBE. On average rev-vdW-DF2 put the 7 from the gas 0.56 eV (77%) too low, the 5 splittings on the surface 0.29 eV (31%) too low and the 3 recombinations 0.28 eV (22%) too high. In rev-vdW-DF2, 29 differences between them of over 0.2 eV (0.87 on average) were 58% off, and 86% had the right sign. So rev-vdW-DF2 missed our pass mark (0.2 eV and 25%, with differences under 50% off and 85% right in sign). RPBE met it. Trends between faces are barely tested. No measured case had a halogen, a precursor or a large ligand, or was on Mo or a silicide.", "A random 162 steps were searched again on PET-MAD alone, about three times as hard and from another seed. In rev-vdW-DF2 its top was over 0.1 eV lower (about 14% of a typical barrier) in 24, and that much higher in 11. Only 10 of the lower ones were converged saddles that lead to the products, and those were at most 0.5 eV lower.", "As a test of the program alone, VASP made r²SCAN+rVV10 single points on the same structures for 1099 steps of smaller fragments without spin. Its barriers differed from our DFT code's by a mean 0.004 eV (0.6% of their mean size), and by at most 0.03."], "outcome": "The top is a saddle that was converged on DFT's forces, with a negative curvature along its mode. DFT relaxations from its two sides gave the structures before and after it. Those could stop at 0.05 eV/Å, so either may be a shelf and no true minimum.", "top_above_the_reactants_eV": {"rev-vdW-DF2": 0.96, "r²SCAN+rVV10": 1.03, "optB88-vdW": 0.88, "RPBE": 0.87, "range": "0.16 eV, 17% of their mean size (0.15 eV without RPBE)"}, "reaction_energy_eV": {"rev-vdW-DF2": -0.05, "r²SCAN+rVV10": -0.19, "optB88-vdW": -0.01, "RPBE": -0.01, "range": "0.18 eV, of values near zero (0.18 eV without RPBE)", "signs": "too near zero to tell"}, "rates": {"about": "By transition-state theory, at kT/h over the highest in free energy of the top and the two sides, with no tunnelling, diffusion or count of equivalent paths. Where two fragments meet, a constant is per site, and is to be multiplied by both coverages. The adsorbate's atoms vibrate harmonically on a rigid slab, with imaginary modes and those under 50 cm⁻¹ raised to that, which understates the entropy of what is loosely bound.", "°C": [200, 300, 400], "forward": {"rev-vdW-DF2_zero_point_change_to_the_top_eV": -0.11, "rev-vdW-DF2_prefactor_over_the_top_at_300_°C_per_s": "1.0e+14", "log10_rate_constant_per_s": {"rev-vdW-DF2": [4.8, 6.5, 7.7], "r²SCAN+rVV10": [4.1, 5.9, 7.2], "optB88-vdW": [5.6, 7.2, 8.3], "RPBE": [5.7, 7.3, 8.4], "range": [1.6, 1.4, 1.2], "range_without_RPBE": [1.5, 1.3, 1.1]}}, "backward": {"rev-vdW-DF2_zero_point_change_to_the_top_eV": -0.03, "rev-vdW-DF2_prefactor_over_the_top_at_300_°C_per_s": "3.3e+13", "log10_rate_constant_per_s": {"rev-vdW-DF2": [3.1, 4.9, 6.3], "r²SCAN+rVV10": [0.8, 3.1, 4.7], "optB88-vdW": [4.3, 5.9, 7.1], "RPBE": [4.4, 6.1, 7.2], "range": [3.6, 3.0, 2.5], "range_without_RPBE": [3.5, 2.8, 2.4]}}}, "in_rev-vdW-DF2": {"apart": {"CH2C(N)NC*": "C to 2 Al and 1 Ru; C to 1 Ru (×2); N to 1 Al and 2 Ru", "CH2CN*": "C to 1 Ru; C to 2 Ru; N to 1 Al and 2 Ru", "CN*": "C to 2 Al and 1 Ru; N to 2 Al and 1 Ru"}, "along_the_path": {"before": {"eV_against_the_top_on_the_structures_mesh": -0.96, "parting_N2–C3_Å": 1.42, "bonded": "C to 2 Al and 1 Ru; C to 1 Ru (×2); N to 1 Al and 2 Ru"}, "top": {"eV_against_the_top_on_the_structures_mesh": 0.0, "parting_N2–C3_Å": 2.28, "bonded": "C to 1 Al and 1 Ru; C to 1 Ru (×2); N to 1 Al and 2 Ru"}, "after": {"eV_against_the_top_on_the_structures_mesh": -0.67, "parting_N2–C3_Å": 3.94, "bonded": "C to 1 Al and 2 Ru; N to 1 Al and 1 Ru (×2); C to 1 Al and 1 Ru; C to 1 Ru"}}, "at_the_top": {"bonds_to_the_slab_Å": {"C1–Ru(s)": [1.95], "C1–Al(s)": [2.29], "C3–Ru(s)": [2.09], "C4–Ru(s)": [2.3], "N7–Al(s)": [1.95], "N7–Ru(s)": [2.13, 2.31]}, "own_bonds_Å": {"C1–N2": 1.2, "C3–C4": 1.39, "C4–H5": 1.1, "C4–H6": 1.09, "C3–N7": 1.26}, "bader_charge_e": -1.54, "bader_charges_e": {"C1": 0.4, "N2": -1.22, "C3": 0.56, "C4": -0.03, "H5": 0.07, "H6": 0.1, "N7": -1.41}, "work_function_eV": {"clean": 4.91, "with_it": 5.04}, "d_band_centre_of_the_bonded_atoms_when_clean_eV": -0.83, "largest_move_of_a_slab_atom_Å": 0.23, "wavenumbers_cm-1": "196i 67 135 197 201 269 329 359 387 404 421 441 665 869 967 1012 1385 1638 1850 3004 3118", "structure_Å": "C1 0.00 0.00 1.66; N2 0.82 -0.27 2.50; C3 1.57 -2.36 1.98; C4 2.90 -2.29 2.37; H5 3.36 -3.21 2.76; H6 3.23 -1.36 2.83; N7 0.68 -3.00 1.35; Al(s) 1.58 0.18 0.02; Ru(s) -1.06 0.28 0.05; Ru(s) 2.48 -2.27 0.11; Al(s) -0.41 -2.15 -0.03; Ru(s) 0.71 -4.68 0.04"}}, "run_times": ["a search for a fragment's poses with the learned potential PET-MAD (71 atoms): 729 s on 16 vCPUs (Intel Xeon).", "a search for a step's saddles with the learned potential PET-MAD (71 atoms): 278 s on 16 vCPUs (AMD EPYC).", "rev-vdW-DF2 search for a saddle and its ends in our DFT code, with the learned potential PET-MAD choosing the steps (71 atoms): 480 s on 16 vCPUs (AMD EPYC).", "rev-vdW-DF2 relaxation of a slab in our DFT code (64 atoms): 22 s on 16 vCPUs (AMD EPYC).", "rev-vdW-DF2 single point on a slab in our DFT code, with a search for lower electronic states, 3 runs (64 to 71 atoms): 40 to 566 s each on 16 vCPUs (AMD EPYC, Intel Xeon).", "r²SCAN+rVV10 single point on a slab in our DFT code, with a search for lower electronic states, 2 runs (64 to 71 atoms): 60 to 98 s each on 16 vCPUs (AMD EPYC).", "optB88-vdW single point on a slab in our DFT code, with a search for lower electronic states, 2 runs (64 to 71 atoms): 38 to 61 s each on 16 vCPUs (Intel Xeon).", "RPBE single point on a slab in our DFT code, with a search for lower electronic states, 2 runs (64 to 71 atoms): 22 to 67 s each on 16 vCPUs (Intel Xeon).", "searches for saddles and their ends with a learned potential, and not DFT (71 atoms): 16 s on one shared H100.", "rev-vdW-DF2 force constants of an adsorbate by finite differences in our DFT code, 2 runs (71 atoms): 254 to 536 s each on 16 vCPUs (AMD EPYC, Intel Xeon)."]}